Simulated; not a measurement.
{"material": "amorphous SiO₂/largely crystalline HfO₂ with an oxide layer of Nb, at 3.6×10¹⁴ cations/cm²", "family": "thinner and thicker dipole layers between amorphous silica and largely crystalline hafnia", "design": {"dopant": "Nb", "codopant": null, "share": 50, "cations": 4}, "added_cations_1e14_per_cm2": {"Nb": 3.63}, "method": "Learned potentials made this structure. NEP89 quenched the two films, and PET-MAD relaxed them, and then, with every mass set to 25 u, melted the middle of the stack at 5000 K, held it at 3200 K for 4.5 ps, cooled it to 1400 K in 9 ps and then to 100 K, and relaxed it. r²SCAN at 500 eV (PAW, Γ point, dipole correction) then relaxed it for up to 12 steps, towards 0.12 eV/Å. Atoms tagged 0 stayed where the potentials put them, and those tagged 2 moved as one body. The undoped stacks' and crystalline oxides' values were calculated beforehand in the DFT code, with the same PAW files. A threshold shift is the vacuum step of a blank, which is the same stack with a layer of HfO₂, less this stack's. The blank's layer has as many cations as this one. What HSE06 adds to the blank is taken from a blank with eight. No cell was tested for whether bonds still join the silica to the hafnia.", "check_against_measurements": "At this dose the method failed its check. With La, Al and Y, mean shifts from the blank were 0.165 V off, where predicting no shift gives 0.166, though the three came out in the measured order. From the stack with no layer, which wasn't the check's zero, they were 0.05 V off. The measured values were interpolated or scaled from other doses, and the other elements and quantities are unchecked at this one. No measured shift was compared for Nb.", "limits": "There is no silicon channel, gate metal or fixed charge, and the layer was put at the interface by hand. The potentials have no explicit long-range electrostatics. PET-MAD's energies favour large dipoles more than r²SCAN's do, so it probably exaggerates differences between layers. The slab's free faces can set its gap. The melt's height is fixed by an assumed volume for each oxide, which the added thickness mostly repeats.", "note": "This is one small glass. Its step scatters from glass to glass by 0.6 to 1.2 V, depending on the layer, so only the mean of many is a prediction. A state's shares are as the DFT code divides it among the atoms, and another division would give other shares.", "zero_of_the_shifts": "The blank only adds HfO₂ to HfO₂, which should shift nothing, yet its vacuum step lies 0.21 ± 0.05 V from that of the stack with no layer, for an unknown cause. So the zero of these shifts is unsure by about that much, and those from the blank were mostly more negative than the measured ones.", "threshold_shift_of_all_cells_V": {"mean": -0.245, "standard_error": 0.067, "cells": 128, "mean_from_the_stack_with_no_layer": -0.032}, "r2SCAN": {"vacuum_step_hafnia_less_silica_eV": -1.298, "slab_gap_eV": 3.71, "highest_filled_state_shares": {"O": 0.96, "Si": 0.0, "Hf": 0.04, "Nb": 0.0}, "lowest_empty_state_shares": {"O": 0.32, "Si": 0.0, "Hf": 0.11, "Nb": 0.56}, "threshold_shift_V": 0.125, "largest_force_left_eV_per_angstrom": 0.15, "dopants": {"Nb": {"effective_coordination_number": 4.39, "oxygen_bond_angstrom": 1.915, "share_of_its_oxygens_on_Si": 0.05, "share_of_its_oxygens_on_Hf": 0.95}}, "Si_O_Si_bridges": 44, "oxygens_on_one_Si": 8, "O_O_bonds": 0}, "structure_from_the_learned_potentials": {"cell_angstrom": [10.5, 10.5, 28.0], "elements": "O Si O Si O O O Si O O Si Si O O Si Si O Si O Si O O O O O O Si O O Si Si O Si O O O O O O O O O Si O Si Si Si Si O O O O O O O O Si Si O O O O Si Si O O Si O O O O Si O O Hf O Hf O O O O O O O Hf Hf O Hf O O O O O O O O O O O Hf O Hf O O O Hf Hf O Hf O Hf O O O O Hf O O O O O Hf Hf Hf O Hf O Hf O O O O O Hf Hf O Hf Hf Hf O Hf O Hf O Nb O O O Nb O O O O O Nb Nb O O", "tags": "10011010111001110001011000111001110010000001100101111000100010110011111012112111111111122212211122222221211122212221212122211111222121122221112211111111111111", "positions_angstrom": [[5.987, 9.091, 13.301], [8.084, 5.656, 6.602], [2.458, 1.23, 7.799], [0.837, 1.579, 11.833], [4.173, 6.283, 9.968], [4.621, 7.228, 5.508], [2.616, 3.133, 9.789], [8.967, 0.831, 7.187], [0.494, 3.759, 14.942], [5.124, 8.901, 10.762], [3.072, 3.423, 11.307], [7.81, 8.662, 6.804], [7.625, 8.585, 8.437], [8.479, 7.087, 10.507], [3.158, 6.418, 11.238], [6.41, 9.132, 9.647], [8.011, 5.58, 8.231], [2.859, 3.557, 5.77], [8.404, 7.239, 6.276], [9.858, 4.861, 14.593], [5.014, 1.647, 7.245], [10.376, 6.432, 14.774], [9.936, 2.405, 11.793], [6.356, 9.006, 6.172], [0.539, 3.223, 7.967], [4.599, 8.04, 7.971], [5.945, 2.267, 11.306], [9.048, 4.556, 10.462], [7.478, 9.446, 10.821], [5.016, 5.669, 5.922], [3.93, 6.607, 8.397], [9.112, 8.204, 12.742], [1.237, 7.399, 9.22], [2.722, 4.939, 11.724], [9.648, 1.973, 6.238], [4.716, 5.544, 7.499], [1.068, 0.916, 10.355], [10.43, 6.488, 8.955], [6.643, 5.344, 5.838], [5.637, 10.237, 8.761], [2.336, 6.854, 8.155], [2.965, 3.714, 7.381], [6.07, 1.26, 8.392], [7.32, 2.99, 11.883], [8.747, 8.525, 11.226], [10.417, 3.417, 6.448], [4.815, 8.59, 6.442], [2.215, 10.335, 13.818], [9.85, 0.458, 8.481], [9.923, 9.529, 10.812], [5.614, 0.806, 11.914], [2.108, 2.509, 12.204], [1.836, 7.198, 10.729], [3.967, 4.629, 5.175], [7.546, 1.38, 7.745], [0.984, 8.976, 9.046], [5.026, 9.779, 12.192], [3.644, 0.997, 6.656], [3.87, 9.921, 6.226], [9.304, 4.615, 6.218], [4.646, 3.202, 11.601], [1.226, 3.705, 5.466], [8.992, 5.907, 9.52], [8.857, 3.626, 11.799], [8.76, 9.914, 6.399], [3.258, 1.998, 5.41], [0.208, 10.249, 9.626], [8.539, 4.93, 15.626], [6.068, 2.199, 9.693], [9.125, 4.516, 13.146], [1.432, 9.032, 14.475], [2.073, 2.758, 8.333], [2.908, 6.077, 17.891], [3.159, 9.045, 21.004], [6.634, 3.792, 15.354], [1.091, 7.896, 19.024], [1.406, 7.931, 21.289], [5.17, 4.809, 14.293], [2.69, 1.034, 14.872], [10.139, 8.351, 16.83], [8.578, 10.004, 14.802], [0.077, 5.785, 17.431], [2.6, 6.33, 15.345], [4.998, 0.399, 18.16], [3.159, 10.132, 18.86], [4.67, 7.316, 17.691], [4.945, 8.615, 19.208], [10.157, 0.018, 22.392], [8.406, 4.115, 22.818], [4.905, 4.115, 22.825], [1.273, 0.016, 19.207], [8.408, 1.31, 22.767], [1.409, 9.369, 22.816], [8.282, 5.692, 18.522], [8.059, 7.576, 15.195], [6.882, 10.467, 16.567], [10.156, 9.045, 21.003], [8.405, 9.367, 22.818], [4.906, 6.558, 22.768], [3.158, 5.265, 22.394], [10.154, 1.268, 20.807], [3.159, 0.014, 22.395], [1.404, 6.559, 22.761], [8.303, 3.254, 19.241], [1.403, 1.311, 22.764], [10.221, 9.41, 18.801], [1.483, 7.226, 17.078], [6.288, 4.508, 17.048], [6.657, 0.016, 22.394], [3.159, 3.795, 21.003], [8.405, 2.68, 21.292], [8.41, 8.495, 19.234], [6.653, 3.796, 21.004], [3.158, 1.268, 20.812], [4.907, 9.366, 22.821], [10.024, 4.292, 18.776], [6.651, 6.519, 20.812], [0.103, 0.77, 15.986], [6.654, 9.047, 21.002], [8.069, 2.343, 15.498], [10.156, 6.518, 20.808], [8.405, 7.931, 21.292], [6.655, 5.264, 22.396], [9.947, 8.439, 14.46], [4.861, 3.258, 19.187], [6.605, 8.965, 15.171], [5.144, 7.3, 15.542], [6.823, 9.676, 18.511], [1.409, 4.117, 22.818], [3.158, 6.518, 20.81], [4.91, 1.309, 22.77], [2.916, 3.539, 17.082], [8.408, 6.556, 22.762], [1.332, 2.388, 16.204], [8.764, 6.651, 16.839], [10.158, 3.793, 21.003], [4.907, 7.928, 21.293], [1.408, 2.68, 21.29], [10.158, 5.265, 22.391], [8.741, 0.262, 18.109], [6.659, 4.588, 18.999], [4.993, 5.762, 18.912], [4.906, 2.678, 21.295], [6.655, 1.27, 20.81], [4.368, 0.876, 16.298], [3.057, 8.615, 17.43], [1.515, 3.967, 19.333], [3.478, 9.956, 12.791], [8.763, 0.812, 16.207], [6.658, 8.024, 17.352], [10.448, 2.894, 17.512], [5.336, 2.27, 15.564], [3.818, 7.036, 12.586], [4.667, 9.811, 15.484], [4.1, 6.329, 14.347], [3.289, 4.337, 18.683], [0.92, 0.439, 12.969], [2.722, 0.995, 17.365]]}, "structure_after_r2SCAN": {"cell_angstrom": [10.5, 10.5, 28.0], "elements": "O Si O Si O O O Si O O Si Si O O Si Si O Si O Si O O O O O O Si O O Si Si O Si O O O O O O O O O Si O Si Si Si Si O O O O O O O O Si Si O O O O Si Si O O Si O O O O Si O O Hf O Hf O O O O O O O Hf Hf O Hf O O O O O O O O O O O Hf O Hf O O O Hf Hf O Hf O Hf O O O O Hf O O O O O Hf Hf Hf O Hf O Hf O O O O O Hf Hf O Hf Hf Hf O Hf O Hf O Nb O O O Nb O O O O O Nb Nb O O", "tags": "10011010111001110001011000111001110010000001100101111000100010110011111012112111111111122212211122222221211122212221212122211111222121122221112211111111111111", "positions_angstrom": [[5.903, 8.996, 13.214], [8.084, 5.656, 6.602], [2.458, 1.23, 7.799], [0.747, 1.535, 11.764], [4.156, 6.21, 9.947], [4.621, 7.228, 5.508], [2.559, 3.182, 9.796], [8.967, 0.831, 7.187], [0.322, 3.429, 14.899], [5.137, 8.789, 10.665], [3.005, 3.379, 11.33], [7.81, 8.662, 6.804], [7.625, 8.585, 8.437], [8.477, 7.066, 10.514], [3.154, 6.391, 11.208], [6.429, 9.119, 9.617], [8.011, 5.58, 8.231], [2.859, 3.557, 5.77], [8.404, 7.239, 6.276], [9.745, 4.619, 14.583], [5.014, 1.647, 7.245], [10.36, 6.166, 14.868], [9.813, 2.29, 11.674], [6.356, 9.006, 6.172], [0.539, 3.223, 7.967], [4.599, 8.04, 7.971], [5.885, 2.184, 11.284], [8.987, 4.511, 10.421], [7.471, 9.44, 10.811], [5.016, 5.669, 5.922], [3.93, 6.607, 8.397], [9.03, 8.183, 12.779], [1.232, 7.396, 9.212], [2.79, 4.918, 11.816], [9.648, 1.973, 6.238], [4.716, 5.544, 7.499], [1.072, 0.905, 10.294], [10.43, 6.488, 8.955], [6.643, 5.344, 5.838], [5.637, 10.237, 8.761], [2.336, 6.854, 8.155], [2.965, 3.714, 7.381], [6.07, 1.26, 8.392], [7.234, 2.938, 11.913], [8.719, 8.505, 11.254], [10.417, 3.417, 6.448], [4.815, 8.59, 6.442], [2.097, 10.094, 13.574], [9.85, 0.458, 8.481], [9.907, 9.486, 10.804], [5.57, 0.698, 11.819], [1.955, 2.526, 12.193], [1.816, 7.139, 10.716], [3.967, 4.629, 5.175], [7.546, 1.38, 7.745], [0.984, 8.976, 9.046], [4.973, 9.667, 12.085], [3.644, 0.997, 6.656], [3.87, 9.921, 6.226], [9.304, 4.615, 6.218], [4.554, 3.057, 11.584], [1.226, 3.705, 5.466], [8.987, 5.893, 9.523], [8.789, 3.556, 11.739], [8.76, 9.914, 6.399], [3.258, 1.998, 5.41], [0.184, 10.226, 9.624], [8.354, 4.642, 15.498], [6.063, 2.209, 9.679], [9.143, 4.425, 13.059], [1.336, 8.768, 14.164], [2.073, 2.758, 8.333], [2.512, 5.58, 17.741], [2.801, 8.404, 20.66], [6.477, 3.305, 14.972], [0.925, 7.506, 18.827], [1.048, 7.289, 20.945], [5.111, 4.462, 13.94], [2.509, 0.775, 14.656], [10.016, 7.973, 16.691], [8.314, 9.761, 14.899], [-0.247, 5.333, 17.367], [2.572, 5.856, 15.184], [4.687, -0.155, 18.121], [2.766, 9.517, 18.513], [4.323, 6.868, 17.295], [4.502, 7.968, 18.922], [9.799, -0.624, 22.048], [8.048, 3.474, 22.474], [4.547, 3.473, 22.482], [0.934, -0.337, 18.743], [8.05, 0.668, 22.423], [1.051, 8.728, 22.472], [7.929, 5.043, 18.254], [7.936, 7.332, 15.174], [6.504, 10.422, 16.469], [9.798, 8.404, 20.659], [8.047, 8.726, 22.474], [4.548, 5.916, 22.424], [2.8, 4.624, 22.05], [9.796, 0.626, 20.464], [2.801, -0.627, 22.051], [1.046, 5.918, 22.417], [7.952, 2.581, 18.903], [1.045, 0.669, 22.421], [9.962, 8.915, 18.583], [1.203, 6.617, 16.68], [6.116, 3.614, 16.764], [6.299, -0.626, 22.05], [2.801, 3.154, 20.659], [8.047, 2.038, 20.948], [8.145, 7.758, 18.799], [6.295, 3.155, 20.661], [2.8, 0.627, 20.468], [4.549, 8.725, 22.478], [9.632, 3.653, 18.421], [6.293, 5.878, 20.468], [-0.098, 0.172, 15.672], [6.296, 8.405, 20.658], [7.953, 1.95, 15.107], [9.798, 5.876, 20.464], [8.047, 7.289, 20.948], [6.297, 4.623, 22.052], [9.826, 8.42, 14.535], [4.492, 2.718, 18.879], [6.47, 8.742, 15.081], [5.059, 6.88, 15.242], [6.477, 9.336, 18.363], [1.052, 3.476, 22.474], [2.8, 5.877, 20.467], [4.552, 0.668, 22.426], [2.663, 3.079, 16.747], [8.05, 5.915, 22.418], [1.177, 1.815, 15.902], [8.506, 6.379, 16.846], [9.8, 3.152, 20.659], [4.549, 7.287, 20.949], [1.05, 2.038, 20.947], [9.8, 4.624, 22.047], [8.394, -0.27, 17.995], [6.301, 3.967, 18.667], [4.74, 5.197, 18.314], [4.548, 2.037, 20.951], [6.297, 0.629, 20.466], [4.352, 0.509, 16.167], [2.692, 8.091, 17.002], [1.124, 3.254, 18.924], [3.39, 9.833, 12.568], [8.627, 0.687, 16.241], [6.234, 7.852, 17.084], [9.909, 2.147, 17.091], [5.131, 1.813, 15.065], [3.837, 7.047, 12.512], [4.42, 9.426, 15.363], [4.014, 5.935, 14.072], [2.932, 3.818, 18.383], [0.815, 0.326, 12.815], [2.599, 0.551, 17.103]]}, "run_times": ["melt and quench of 2 cells with the learned potential PET-MAD, 64 runs (158 atoms): 1,985 to 5,702 s each on 4 vCPUs (AMD EPYC, Intel Xeon).", "r²SCAN relaxation, 128 runs (158 atoms): 85 to 743 s each on 16 vCPUs (AMD EPYC, Intel Xeon).", "HSE06 single point, 4 runs (158 atoms): 402 to 542 s each on 16 vCPUs (AMD EPYC)."]}